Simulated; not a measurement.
{"formula": "Ga3Al5", "space_group": "Cmmm", "property": "Bader charges", "method": {"name": "r²SCAN, with Bader's analysis of the density", "program": "our DFT code", "known_error": "In our tests on over 100 crystals, our DFT code's and VASP's mean charges of an element differed by 0.01 e in the median, and by about 0.3 e at most, in perchlorates, where our DFT code's match a calculation with all the electrons."}, "notes": ["Sites are numbered by element in the order of the structure's list, and are given only where an element's atoms differ by 0.05 e or more.", "A Bader charge is not an oxidation state: in a salt it's usually smaller, and in an alloy it also counts how the atoms share the space.", "Our own script averages the atoms' charges, and gives any maximum of the density on a bond between two like atoms of a non-metal or metalloid to those atoms.", "Electrons between the atoms, as in an electride, count as an atom's unless the density has a maximum there."], "structure": {"cell": {"a": 7.906, "b": 8.089, "c": 4.09}, "sites": [["Ga", "2a", 0, 0, 0], ["Ga", "4j", 0, 0.2564, 0.5], ["Al", "2b", 0.5, 0, 0], ["Al", "4e", 0.25, 0.25, 0], ["Al", "4h", 0.2476, 0, 0.5]], "relaxed_in": "r²SCAN", "starting_structure": "a calculated one from the Alexandria database"}, "values": {"mean_charges_e": {"Ga": -0.67, "Al": 0.4}, "charges_of_unlike_sites_e": {"Ga1": -0.56, "Ga2": -0.72, "Al1": 0.29, "Al2": 0.41, "Al3": 0.45}, "mean_basin_volumes_Å3": {"Ga": 19.4, "Al": 14.5}}, "ground_state": {"method": "r²SCAN", "program": "our DFT code", "energy_above_hull_meV_per_atom": 75, "magnetic_order": "none"}, "run_times": {"this_property": ["Our DFT code, r²SCAN single point with Bader charges (8 atoms, 700 k-points): 25 s on 4 vCPUs (Intel Xeon)."]}}